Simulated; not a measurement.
{"formula": "TlAgSrF6", "space_group": "P4_2nm", "property": "effective masses", "method": {"name": "r²SCAN without spin–orbit coupling or phonons, as the bare bands' conductivity masses, averaged over each edge's carriers at 300 K", "program": "The DFT code and BoltzTraP2 26.3.1"}, "notes": ["A carrier's mass is the harmonic mean over directions.", "The distance to the next band is the least at one k-point, among the states within 0.1 eV of the edge.", "Spin–orbit coupling on its heavy atoms can change the masses markedly.", "Spin–orbit coupling splits a degenerate valence top, and can make the holes' density-of-states mass lighter.", "Values are capped at 50 mₑ. A heavier mass is only rough, and the interpolation's noise can make it far too light.", "The remaining notes are on the crystal's structure and ground state.", "r²SCAN puts Cu's and Ag's filled d levels too high, so such a compound's gap is typically 1 to 2 eV too narrow, and can close."], "caution": "Some of these results are doubtful; see the notes after them.", "values": {"electron_mass_mₑ": 0.65, "electron_masses_by_direction_mₑ": {"in the ab plane": 0.66, "along c": 0.63}, "electron_density_of_states_mass_mₑ": 0.64, "effective_density_of_conduction_states_at_300_K_per_cm3": 1.3e+19, "conduction_bottom_at": "Γ", "distance_to_the_next_conduction_band_eV": 0.73, "hole_mass_mₑ": 5.0, "hole_masses_by_direction_mₑ": {"in the ab plane": 3.3, "along c": "over 50"}, "hole_density_of_states_mass_mₑ": 22, "effective_density_of_valence_states_at_300_K_per_cm3": 2.7e+21, "valence_top_at": "X", "distance_to_the_next_valence_band_eV": 0.0}, "structure": {"cell": {"a": 5.354, "c": 11.09}, "sites": [["Tl", "2a", 0, 0, 0], ["Ag", "2a", 0, 0, 0.3352], ["Sr", "2a", 0, 0, 0.667], ["F", "4c", 0.1853, 0.1853, 0.8485], ["F", "4c", 0.186, 0.186, 0.1502], ["F", "4c", 0.2136, 0.2136, 0.5049]], "relaxed_in": "r²SCAN", "starting_structure": "a calculated one from the Alexandria database"}, "ground_state": {"method": "r²SCAN", "program": "dft", "energy_above_hull_meV_per_atom": 80, "magnetic_order": "none"}, "notes_on_the_results": {"notes": ["Holes, whose edge lies at X: 3.31 mₑ in the ab plane and 770 along c, with a harmonic mean of 4.95. Their density-of-states mass, with all bands and valleys, is 22.4 mₑ. Two bands meet at the edge, to within 5 meV.", "The gap of these bands, 1.40 eV, is well under HSE06's with spin–orbit coupling, 2.74, so their edges may be other states than the real ones, or have other shapes."], "on_the_method": {"known_error": "We have no test on bands as narrow as its holes', whose masses depend strongly on the functional, and whose real carriers often hop as small polarons."}}, "run_times": {"this_property": ["r²SCAN single point with band energies, 2 runs (18 atoms, 32 k-points): 6 s (bands at 1 k-point) and 25 s (bands at 30 k-points) on 4 vCPUs (AMD EPYC).", "r²SCAN single point with band energies, 4 runs (18 atoms, 32 k-points): from 38 s to 67 s (both of those: bands at 320 k-points) on 16 vCPUs (Intel Xeon), summing to 3.5 min.", "BoltzTraP2, band interpolation and Boltzmann transport (18 atoms, 6 bands, 418 irreducible k-points): 5 s on 4 vCPUs (AMD EPYC).", "Together these used 58 vCPU-minutes."]}}